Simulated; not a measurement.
{"formula": "CsRbAgF4", "space_group": "Cmcm", "property": "magnetic ground state among collinear orders", "method": {"name": "r²SCAN", "program": "dft", "known_error": "On oxides and halides that come out as metals without a U in our tests, it told rightly whether a magnet has a net moment or is an antiferromagnet in 25 of 44, and gave moments to 32 of 38 that have no magnetic order. Its competing phases and elements may have used any of our builds. Put on one zero, their energies agreed within 0.13 meV per atom in nine of ten, but about one magnetic run in fifty ended in another state."}, "notes": ["The moments are spins alone, and a site's is that within a sphere whose radius is about 0.4 of its atom's shortest bond.", "A label such as F1 counts that element's sites, in the structure's order.", "Without a U, r²SCAN can turn an insulating oxide or halide with moments into a metal.", "r²SCAN can give a metal moments that are too large, or that the real one lacks, and can choose the wrong order."], "caution": "Some of these results are doubtful; see the notes after them.", "structure": {"cell": {"a": 6.307, "b": 14.043, "c": 6.315}, "sites": [["Cs", "4c", 0, 0.1029, 0.25], ["Rb", "4c", 0, 0.3872, 0.25], ["Ag", "4c", 0, 0.7458, 0.25], ["F", "4c", 0, 0.5922, 0.25], ["F", "4c", 0, 0.8976, 0.25], ["F", "8d", 0.25, 0.25, 0]], "relaxed_in": "r²SCAN", "starting_structure": "a calculated one from the Alexandria database"}, "values": {"magnetic_order": "ferromagnetic", "kind_of_order_is_decided_in_this_method": false, "net_moment_μB_per_formula_unit": 1.0, "magnetisation_T": 0.083, "site_moments_μB": {"Ag": 0.56, "F1": 0.1, "F2": 0.11, "F3": 0.11}, "spin_polarisation_at_fermi_level_percent": -85, "whole_band_gap_of_the_insulating_spin_eV": 3.93, "list_of_orders": [{"order": "parallel spins", "energy_meV_per_magnetic_atom": 0}, {"order": "spins opposed in none of the Ag–Ag pairs at 4.46 Å and all at 7.59 Å", "energy_meV_per_magnetic_atom": 0.1}, {"order": "spins opposed in 1/4 of the Ag–Ag pairs at 4.46 Å and 1/4 at 7.59 Å", "energy_meV_per_magnetic_atom": 4.4}, {"order": "spins opposed in half of the Ag–Ag pairs at 4.46 Å and all at 7.59 Å", "energy_meV_per_magnetic_atom": 13.5}, {"order": "spins opposed in all of the Ag–Ag pairs at 4.46 Å and none at 7.59 Å (0.3 μB on Ag)", "energy_meV_per_magnetic_atom": 64}]}, "ground_state": {"method": "r²SCAN", "program": "dft", "energy_above_hull_meV_per_atom": 13}, "notes_on_the_results": {"notes": ["By their coarse meshes of k-points, the list's energies can be several meV off.", "The polarisation is averaged over about 0.1 eV, and is negative since it favours the minority spin.", "The magnetic order is undecided, since the lowest states are too close to rank with confidence. One of them has opposed spins and no net moment, and the values are for another. The pairs that F bridges at over 140° are Ag–F–Ag at 4.46 Å (180°).", "This is the lowest state found from ten collinear starts. The list's distances and energies, per Ag, are from rougher runs with fewer k-points, on the structure relaxed from parallel spins. With the full k-points, and relaxed only where that promised a gain, the best other state lies 0.1 meV per Ag higher. The list leaves out further states, from +13.5 up.", "It is a half-metal, with its gap in the majority spin. The polarisation's average reaches an edge of that gap, so the polarisation isn't a half-metal's 100% in the other spin, and the crystal may only be near one."]}}